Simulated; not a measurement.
{"formula": "KNaS", "space_group": "Pnma", "property": "point defect", "of": {"defect": "N on S's site"}, "method": {"name": "r²SCAN supercell at one k-point, searched from several starting structures in PBEsol, corrected for its size, and set against HSE06's band edges", "program": "VASP 6.6.1, with our DFT code for the band edges and the permittivity, our DFT code for the search for higher spins, and pydefect 0.10.1 for the correction", "known_error": "Twenty-four acceptors' levels were 0.26 eV from measured ones on average, and mostly too deep; formation energies were 0.5 eV off for Schottky and Frenkel pairs, nearly all in halides, and a like calculation of neutral oxygen vacancies was 0.8 eV off."}, "notes": ["Charges from +3 to −1 were calculated, in a supercell of 48 atoms whose images lie 11.4 Å apart. There, at one mean-value k-point, away from Γ, VASP relaxed 21 defect structures with PBEsol, and then, with r²SCAN, the best at each charge that the defect held. A relaxation stops, often at its first step in the second functional, once it is predicted to gain under 4 meV more in the first or 8 meV in the second, and that gain is counted. One that runs out of steps may have up to 50 meV left. The size correction (after Kumagai and Oba) uses a static permittivity of 7.4 to 8.1 by axis.", "Aligned by the mean electrostatic potential, HSE06's valence-band top lies 0.43 eV below r²SCAN's, and its conduction-band bottom 0.04 eV below r²SCAN's, whose gap is 3.23 eV with the supercell's settings. Unless it is said below, a deep level stays put while those edges move, so its depth changes by that edge's shift.", "N₂ is taken as no richer than at 1000 K and 1 bar, and all else is at 0 K.", "The remaining notes are on the crystal's structure and ground state.", "The gap in r²SCAN is typically 20 to 30% too narrow, by our tests."], "structure": {"cell": {"a": 7.783, "b": 4.632, "c": 8.297}, "sites": [["K", "4c", 0.0121, 0.25, 0.1845], ["Na", "4c", 0.146, 0.25, 0.5757], ["S", "4c", 0.282, 0.25, 0.8953]], "relaxed_in": "r²SCAN", "starting_structure": "a calculated one from the Materials Project"}, "values": {"host_band_gap_eV": 3.62, "stable_charges": null, "transition_levels": [{"charges": "+3/+2", "above_valence_band_eV": null, "below_conduction_band_eV": null}, {"charges": "+2/+1", "above_valence_band_eV": null, "below_conduction_band_eV": null}, {"charges": "+1/0", "above_valence_band_eV": null, "below_conduction_band_eV": null}, {"charges": "0/-1", "above_valence_band_eV": 2.86, "below_conduction_band_eV": 0.76}], "formation_energy_with_fermi_level_at_valence_band_top_eV": {"+3": null, "+2": null, "+1": null, "0": 2.49, "-1": 5.34}, "formation_energy_with_fermi_level_in_mid_gap_eV": 2.49, "growth_for_these_energies": {"favours_the_defect": "most", "chemical_potentials_from_elements_at_0_K_eV": {"N": -1.03, "S": -3.89}, "in_equilibrium_with": ["elemental K", "N₂ gas at 1000 K and 1 bar", "elemental Na"]}, "unpaired_electrons": {"+3": null, "+2": null, "+1": null, "0": 1, "-1": 0}, "capture_of_a_carrier": {"charge_before": -1, "captures": "hole", "zero_phonon_line_eV": 2.86, "relaxation_energy_eV": 0.63, "mean_phonon_energy_meV": 27, "huang_rhys_factor": 23.8, "classical_barrier_to_nonradiative_capture_eV": 1.95, "emission_peak_if_radiative_eV": 2.22, "emission_width_at_300_K_eV": 0.44}}, "ground_state": {"method": "r²SCAN", "program": "our DFT code", "energy_above_hull_meV_per_atom": 0, "magnetic_order": "none"}, "notes_on_the_results": {"notes": ["At a charge of −1, it has 4 Na at 2.45 to 2.49 Å and 5 K at 2.96 to 3.28 Å, where S had 4 Na at 2.81 to 2.86 Å and 5 K at 3.19 to 3.32 Å. At a charge of 0, with one unpaired electron and 90% of the atoms' spin on one N, it has 4 Na at 2.58 to 2.63 Å and 5 K at 2.97 to 3.44 Å, where S had 4 Na at 2.81 to 2.86 Å and 5 K at 3.19 to 3.32 Å. At a charge of +1, with two unpaired electrons and 93% of the atoms' spin on one N, it has 3 Na at 2.64 to 2.77 Å and 3 K at 3.05 to 3.49 Å, where S had 4 Na at 2.81 to 2.86 Å and 5 K at 3.19 to 3.32 Å (of which 2 K are now 3.61 Å away and 1 Na is now 3.50 Å away), and lies 0.4 Å off the site. At a charge of +2, with one unpaired electron and 70% of the atoms' spin on one N, it has 1 S at 1.65 Å, 2 Na at 2.32 Å and 1 K at 2.76 Å, where S had 4 Na at 2.81 to 2.86 Å and 5 K at 3.19 to 3.32 Å (of which 4 K are now 5.14 to 5.70 Å away and 2 Na are now 5.05 to 5.62 Å away), and lies 3.3 Å off the site. At a charge of +3, with two unpaired electrons and 93% of the atoms' spin on one N and one S, it has 1 S at 1.57 Å, 2 Na at 2.36 Å and 1 K at 3.11 Å, where S had 4 Na at 2.81 to 2.86 Å and 5 K at 3.19 to 3.32 Å (of which 4 K are now 5.19 to 6.18 Å away and 2 Na are now 4.66 to 5.68 Å away), and lies 3.1 Å off the site.", "Where a closed shell's last filled and first empty orbitals lay close in energy and were at least partly localised, our DFT code relaxed it in r²SCAN both without spin and as a triplet. For the charge of +3, where they lay 0.01 eV apart, the triplet was then relaxed in VASP too, and there it lies 0.94 eV lower than the closed shell, and so takes its place. No state with opposed spins and no net moment was sought.", "At a charge of −1 the defect can capture a hole from the valence-band top, which frees 2.86 eV. The atoms then move, by 2.2 amu^½ Å in mass-weighted distance, and give 0.63 eV to phonons, so the emission peaks at 2.22 eV. Of that relaxation, 0.33 eV is the correction for the cell's size, mostly for the ions' polarisation beyond it. The motion and its forces are only those within the cell. By the forces that set off that motion, the phonons' mean energy is 27 meV, and so the Huang–Rhys factor is 24. That makes the band 0.31 eV wide at half its height in the cold, and 0.44 eV at 300 K. The two states' parabolas cross 1.9 eV up, which is the classical barrier to capture without light. Any error in HSE06's gap passes into these energies. Stiff modes rule the phonons' mean energy, so the Huang–Rhys factor is a lower bound. The hole is taken from its band's edge, though by this method it first traps itself in this crystal, by 0.27 eV, which would lower the zero-phonon line by as much. In our tests in GaN, this method's emission peaks were 0.15 to 0.9 eV too low.", "The size correction reaches 2.1 eV, so the energy at a charge of +3 is less sure. By this method, the last hole at a charge of +3 is bound hardly more deeply, if at all, than one that traps itself in the perfect crystal, which gains 0.27 eV with its self-interaction avoided. So it may belong or pass to the host, and that charge may not be stable. Each charge's spin was chosen at a k-point that splits degenerate levels, and in PBEsol unless another came close there or a triplet was run as above, so a higher one may be the true one. At a charge of +2 and +3 it has moved so far that it is really an interstitial beside a vacancy. Only the nearest neighbours are listed, so longer bonds may be left out. HSE06 often makes so wide a gap too narrow, by a few tenths of an eV or, in the widest, by over 2 eV, so levels may lie further from one edge or both than is given, and one just inside the true gap may be missed. The edges' error also passes into the formation energies of charged states, and of those with a shallow or localised carrier.", "With two or more holes, this defect may have a lower structure than the search found, since the atoms around it can then bond or move in more ways than were tried. So the values that this is likeliest to change aren't given, and the others are for the structures that were found."]}, "run_times": {"this_property": ["Our DFT code, r²SCAN single point (12 atoms, 45 k-points): 6 s on 4 vCPUs (Intel Xeon Platinum 8488C).", "Our DFT code, HSE06 single point (12 atoms, 16 k-points): 25 s on 16 vCPUs (Intel Xeon).", "Our DFT code, r²SCAN single point with band energies (12 atoms, 72 k-points, bands at 4 k-points): 12 s on 4 vCPUs (Intel Xeon).", "Our DFT code, r²SCAN DFPT Γ-point phonons, permittivity and Born charges with their ground state (12 atoms, 45 k-points, further k-points of its own for the field's response): 42 s on 4 vCPUs (AMD EPYC 9R45).", "pydefect, finite-size charge corrections, 26 runs: 2 to 4 s each on 4 vCPUs, summing to 56 s.", "Our DFT code, r²SCAN relaxation of a supercell's atoms, to compare its spins, 2 runs (48 atoms, 1 k-point): 48 s (2 steps) and 1.8 min (spin-polarised, 3 steps) on 4 vCPUs (Intel Xeon).", "Its runs, timed or not, include those on the perfect crystal, and any on an element, but not those behind its hull of competing phases."]}}